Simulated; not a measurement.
{"formula": "Ba5Re3O15(NO3)", "space_group": "P6_3cm", "property": "elastic stiffness", "method": {"name": "r²SCAN, from the stresses under small strains with the atoms relaxed, at 0 K", "program": "dft", "known_error": "In our tests of r²SCAN on semiconductors and insulators without moments, the bulk modulus was typically 6% from the measured one (167 crystals), and the shear modulus 4%, mostly too high (57)."}, "notes": ["The values leave out spin–orbit coupling.", "The remaining notes are on the crystal's structure and ground state.", "The gap in r²SCAN is typically 20 to 30% too narrow, by our tests."], "caution": "Some of these results are doubtful; see the notes after them.", "structure": {"cell": {"a": 11.281, "c": 7.697}, "sites": [["Ba", "4b", "1/3", "2/3", 0], ["Ba", "6c", 0.2778, 0, 0.2464], ["Re", "6c", 0.395, 0, 0.7977], ["N", "2a", 0, 0, 0.4136], ["O", "6c", 0.1109, 0, 0.912], ["O", "6c", 0.3036, 0, 0.6157], ["O", "12d", 0.1276, 0.5508, 0.2564], ["O", "12d", 0.1291, 0.3965, 0.9399]], "relaxed_in": "r²SCAN", "starting_structure": "a measured one from the Crystallography Open Database"}, "values": {"bulk_modulus_GPa": null, "shear_modulus_GPa": null, "young_modulus_GPa": null, "poisson_ratio": null, "elastically_stable": null, "elastic_constants_GPa": null, "density_g_per_cm3": 6.06}, "ground_state": {"method": "r²SCAN", "program": "dft", "energy_above_hull_meV_per_atom": 0, "magnetic_order": "none"}, "notes_on_the_results": {"notes": ["A strain of about 1% moves atoms by up to 0.87 Å, and that cell ends about 3 meV per atom below the relaxed crystal. So the crystal is unstable, or only a small barrier keeps it from a lower structure, and there are no reliable elastic constants. Atoms of the site O1, counting that element's sites in the structure's order, move furthest, one of them roughly along c, under the strain ε₁ = +0.2%, ε₂ = +0.8%, ε₄ = +0.7%, ε₅ = −1.3%, ε₆ = +0.9% (x along a and y in the plane of a and b).", "A linear fit to the stresses all the same gives, in GPa, C₁₁ = 105, C₁₂ = 40.4, C₁₃ = 34.9, C₃₃ = 95.3, C₄₄ = 19.9 (atoms relaxed under strains of about 1%, x along a and y in the plane of a and b). Hill's mean of those gives a bulk modulus of 58.2 GPa and a shear modulus of 26.6 GPa. These numbers may be far off, and don't count as results.", "That fit includes the lower structure's stress, so its numbers aren't this crystal's.", "The remaining notes are on the crystal's structure and ground state.", "The crystal's relaxation moved far from the starting structure."]}, "run_times": {"this_property": ["r²SCAN relaxation in a fixed cell for the elastic constants, 4 runs (54 atoms, 36 k-points): from 72 s (7 steps) to 5.2 min (10 steps) on 16 vCPUs (Intel Xeon), summing to 12 min."]}}